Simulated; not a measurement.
{"formula": "NaSm3SiS7", "space_group": "P6_3", "property": "surface energy and band edges", "of": {"face": "(1 1 -2 1)", "terminations": ["S (out of NaS), with S at 0.56 Å and Sm at 1.11 Å beneath it as cut", "S, with S at 0.28 Å, Na (out of NaS) at 0.64 Å and S at 0.88 Å beneath it as cut"]}, "method": {"name": "r²SCAN on a slab", "program": "our DFT code"}, "notes": ["The cut isn't flat, but goes round some atoms.", "The cut breaks 13.4 Sm–S (2.84 to 3.12 Å), 2.2 Na–S (2.71 to 2.72 Å) and 0.7 Si–S (2.14 Å) bonds per nm², for the two new faces together.", "The slab's two sides differ, so its energy and stress are their means, and any pair of numbers is in the order of the terminations.", "The slab is bare and stoichiometric. A learned potential (PET-OMat) chose its cut.", "The remaining notes are on the crystal's structure and ground state.", "Sm is calculated as trivalent, with its 4f electrons held in the core, so their moment and levels are left out. Its PAW file is pslibrary's, regenerated with an added f projector that was set by agreement with VASP.", "Sm's empty 4f level may really lie below the conduction band, and narrow the gap.", "The gap in r²SCAN is usually too narrow, unless a real 4f level lies inside it."], "caution": "Some of these results are doubtful; see the notes after them.", "structure": {"cell": {"a": 10.153, "c": 5.735}, "sites": [["Na", "2a", 0, 0, 0], ["Sm", "6c", 0.1255, 0.3609, 0.2697], ["Si", "2b", "1/3", "2/3", 0.8582], ["S", "2b", "1/3", "2/3", 0.4918], ["S", "6c", 0.0898, 0.2585, 0.7488], ["S", "6c", 0.1129, 0.5901, 0.0045]], "relaxed_in": "r²SCAN", "starting_structure": "a calculated one from the Materials Project", "slab": {"atoms": 120, "thickness_A": 19.0, "surface_cell": {"a": 11.66, "b": 11.66, "gamma": 97.9}}}, "values": {"mean_surface_energy_J_per_m2": null, "ionisation_energy_eV": null, "electron_affinity_eV": null}, "ground_state": {"method": "r²SCAN", "program": "our DFT code", "energy_above_hull_meV_per_atom": 24, "magnetic_order_without_4f_moments": "none"}, "notes_on_the_results": {"notes": ["As cut, the slab has an electric field inside, from a polar cut or from charge that passes between its sides, and it wasn't relaxed. Another termination of this face needn't have one. Such a field tilts a slab's levels, and makes its energy depend on its thickness. So its figures are unreliable, and none is given as a value."], "on_the_method": {"known_error": "None applies, since it gives no value."}}, "run_times": {"this_property": ["The learned potential PET-OMat, first guess at the structure, which DFT may not use (24 atoms): 10 s on 4 vCPUs (Intel Xeon).", "The learned potential PET-OMat, screening and relaxations of candidate slabs, 5 runs (at most 128 atoms): from 60 s (1 face) to 6.8 min (13 faces) on 16 vCPUs (AMD EPYC), summing to 12 min.", "Our DFT code, r²SCAN relaxation in a fixed cell, 6 runs (cell with vacuum): from 21 s (48 atoms, 6 k-points, 6 steps) to 1.7 min (72 atoms, 3 k-points, 8 steps) on 16 vCPUs, summing to 6.2 min.", "Our DFT code, r²SCAN single point, 20 runs: from 17 s (48 atoms, 8 k-points, cell with vacuum) to 29 min (120 atoms, 25 k-points, cell with vacuum) on 16 vCPUs, summing to 88 min.", "Our DFT code, r²SCAN single point, 5 runs (24 atoms): from 28 s (20 k-points) to 49 s (28 k-points) on 4 vCPUs (Intel Xeon), summing to 3.3 min.", "Our DFT code, r²SCAN single point with band energies, 3 runs (8 k-points, bands at 18 k-points, cell with vacuum): from 2.0 min (72 atoms) to 4.0 min (96 atoms) on 16 vCPUs (Intel Xeon), summing to 8.0 min.", "Our DFT code, r²SCAN single point with band energies, 2 runs (24 atoms, bands at 1 k-point): 25 s (16 k-points) and 39 s (36 k-points) on 4 vCPUs (Intel Xeon).", "Our DFT code, HSE06 single point with band energies (24 atoms, 36 k-points, bands at 2 k-points): 6.1 min on 16 vCPUs (Intel Xeon).", "Our DFT code, HSE06 single point, 3 runs (cell with vacuum): from 31 min (48 atoms, 6 k-points) to 86 min (72 atoms, 3 k-points) on 16 vCPUs (Intel Xeon), summing to 2.7 h.", "Together these used 75 vCPU-hours.", "These runs were for 7 cuts of its faces together."]}}